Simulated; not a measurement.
{"formula": "Hf3O3N2", "space_group": "Cmcm", "property": "electronic permittivity and Born charges", "method": {"name": "HSE06 perturbation theory, with the ions held, on the structure from r²SCAN", "program": "dft", "known_error": "In our tests of HSE06 on 19 crystals without moments, the electronic permittivity was typically 2% from the measured one, and at worst 35% too low."}, "notes": ["Those differ slightly, which adds to the error of any difference between the runs, and can by itself fail a check.", "The indices and the reflectance, at normal incidence, hold well below the gap and above the vibrations, and the polarisability is by Clausius and Mossotti's relation. A single permittivity is a mean over directions, and the single index and the reflectance follow from the mean electronic permittivity. The principal indices are listed lowest first, and the birefringence is their spread.", "Tensors have x along a and y in the plane of a and b, and a Born tensor is that of the atom at its site's listed position, with a row for each direction of the field. An element's sites are numbered in the structure's order.", "The structure's stability wasn't tested in HSE06.", "The values leave out spin–orbit coupling.", "The remaining notes are on the crystal's structure and ground state.", "The gap in r²SCAN is typically 20 to 30% too narrow, by our tests."], "caution": "Some of these results are doubtful; see the notes after them.", "values": {"electronic_permittivity": 4.67, "refractive_index": 2.16, "principal_refractive_indices": [2.071, 2.156, 2.255], "birefringence": 0.183, "reflectance_below_the_gap": 0.135, "electronic_polarisability_Å3_per_formula_unit": 14.7, "electronic_permittivity_tensor": [[5.08, 0, 0], [0, 4.29, 0], [0, 0, 4.65]], "born_charges_e": [{"site": "Hf1", "mean": 5.05, "tensor": [[4.42, 0, 0], [0, 3.91, 0], [0, 0, 6.81]]}, {"site": "Hf2", "mean": 4.77, "tensor": [[5.32, 0, 0], [0, 4.88, 0.1], [0, -0.23, 4.1]]}, {"site": "O1", "mean": -2.67, "tensor": [[-3.81, 0, 0], [0, -1.28, 0], [0, 0, -2.92]]}, {"site": "O2", "mean": -2.6, "tensor": [[-0.95, 0, 0], [0, -3.93, -0.36], [0, -0.88, -2.94]]}, {"site": "N", "mean": -3.35, "tensor": [[-4.67, 0, 0], [0, -2.27, 0.11], [0, 0.09, -3.11]]}]}, "structure": {"cell": {"a": 4.031, "b": 10.51, "c": 10.535}, "sites": [["Hf", "4c", 0, 0.1918, 0.25], ["Hf", "8f", 0, 0.1438, 0.5571], ["O", "4c", 0, 0.7519, 0.25], ["O", "8f", 0, 0.0436, 0.116], ["N", "8f", 0, 0.3008, 0.0789]], "relaxed_in": "r²SCAN", "starting_structure": "a calculated one from the Materials Project"}, "ground_state": {"method": "r²SCAN", "program": "dft", "energy_above_hull_meV_per_atom": 25, "magnetic_order": "none"}, "notes_on_the_results": {"notes": ["The field's k-mesh was a little too coarse. So HSE06's response is corrected by two thirds of the change that r²SCAN shows from that mesh to a converged one, since HSE06's electronic permittivity changed by about that share in our tests. Uncorrected, the mean electronic permittivity is 4.60.", "The remaining notes are on the crystal's structure and ground state.", "The crystal lies 25 meV per atom above another structure of this formula, one from our own calculations in space group Cmc2_1."]}, "run_times": {"this_property": ["HSE06 single point (16 atoms, 12 k-points): 14 s on 16 vCPUs (AMD EPYC).", "HSE06 DFPT permittivity and Born charges with their ground state (16 atoms, 12 k-points): 8.7 min on 16 vCPUs (AMD EPYC).", "r²SCAN DFPT permittivity and Born charges with their ground state (16 atoms, 12 k-points): 2.6 min on 4 vCPUs (AMD EPYC).", "r²SCAN DFPT permittivity and Born charges with their ground state (16 atoms, 48 k-points, further k-points of its own for the field's response): 32 s on 16 vCPUs (AMD EPYC).", "Together these used 2.7 vCPU-hours."]}}